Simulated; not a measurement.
{"formula": "ZrO2", "space_group": "Fm-3m", "property": "the electronic and static permittivities, Born charges and optical vibrations at Γ", "method": {"name": "the dielectric response, starting from the crystal as relaxed in HSEsol", "program": "our DFT code", "run_in": "HSEsol", "as_run": ["Our DFT code calculated the response to a field and the vibrations at Γ by perturbation theory in HSEsol, for the relaxed crystal."], "by_quantity": ["birefringence: HSEsol, of the electrons alone, at long wavelengths; in size", "refractive index: HSEsol, of the electrons alone, at long wavelengths"], "in_general": "Perturbation theory gives the electronic permittivity and, except in most magnets, the Born charges. Where it can't take the ground state's functional, another stands in. Harmonic vibrations give the ions' part. Against measurements, r²SCAN's electronic permittivity was typically 5% off (HSE06's 2%), at worst 31% high or 66% low, and the top frequency 3%. Across 120 crystals, r²SCAN's static permittivity was typically 4% off below 20, and 21% above. Our DFT code gives the electrons' response and force constants. A repeat uses VASP. Our own scripts take slopes where runs give only forces or Berry phases, impose symmetry and sum rules, find the modes, and apply Gonze and Lee's formulas.", "caveats": ["Pure ZrO₂ is cubic only when very hot. Cubic crystals measured at room temperature usually hold Y or Ca, with O vacancies. This is the pure oxide."]}, "notes": ["Our DFT code calculated the response to a field and the vibrations at Γ by perturbation theory in HSEsol, for the relaxed crystal."], "structure": {"cell": {"a": 5.038}, "sites": [["Zr", "4a", 0, 0, 0], ["O", "8c", 0.25, 0.25, 0.25]], "relaxed_in": "HSEsol", "starting_structure": "a measured one from the Crystallography Open Database"}, "values": {"electronic_permittivity": 4.93, "static_permittivity": 32.2, "refractive_index": 2.22, "birefringence": 0, "lowest_optical_vibration_at_Γ_in_cm⁻¹": 271, "highest_vibration_at_Γ_without_the_longitudinal_shift_in_cm⁻¹": 592, "highest_vibration_at_Γ_with_the_longitudinal_shift_in_cm⁻¹": 693}, "notes_on_the_results": {"notes": ["Electronic permittivity ε∞, with the ions held: 4.93. Well below the gap and above the vibrations, the mean gives a refractive index of 2.220.", "Born charges in e, as means over directions: Zr +5.55, O −2.78.", "Static permittivity, with the ions free and the cell held: 32.2. The ions' part comes from the vibration at 271 cm⁻¹, whose kinetic energy is 74% O and 26% Zr.", "Optical vibrations at Γ, without the longitudinal shift, in cm⁻¹: 271* (×3), 592 (×3). Those marked * are infrared-active. The lowest one's kinetic energy is 74% O and 26% Zr, and the highest one's 100% O. With the field that a long polar wave brings, the highest frequency in any direction is 693 cm⁻¹, and that vibration's kinetic energy is 74% O and 26% Zr."]}, "run_times": {"this_calculation": ["Our DFT code, HSEsol DFPT Γ-point phonons with their ground state (3 atoms, 7×7×7 k-mesh): 22 s on 16 vCPUs (Intel Xeon).", "Our DFT code, HSEsol single point (3 atoms, 4×4×4 k-mesh): 4 s on 16 vCPUs (Intel Xeon).", "Our DFT code, HSEsol DFPT permittivity and Born charges with their ground state (3 atoms, 4×4×4 k-mesh, 4×4×4 k-mesh for the field's response in a reduced basis, 4×4×4 k-mesh for the exact exchange in that response): 22 s on 16 vCPUs (Intel Xeon).", "Together these used 13 vCPU-minutes."]}}